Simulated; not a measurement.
{"formula": "Zr3Ge2", "space_group": "P4/mbm", "property": "Bader charges", "method": {"name": "r²SCAN, with Bader's analysis of the density", "program": "our DFT code", "known_error": "In our tests on over 100 crystals, our DFT code's and VASP's mean charges of an element differed by 0.01 e in the median, and by about 0.3 e at most, in perchlorates, where our DFT code's match a calculation with all the electrons."}, "notes": ["Sites are numbered by element in the order of the structure's list, and are given only where an element's atoms differ by 0.05 e or more.", "A Bader charge is not an oxidation state: in a salt it's usually smaller, and in an alloy it also counts how the atoms share the space.", "Our own script averages the atoms' charges, and gives any maximum of the density on a bond between two like atoms of a non-metal or metalloid to those atoms.", "Electrons between the atoms, as in an electride, count as an atom's unless the density has a maximum there."], "values": {"mean_charges_e": {"Zr": 1.1, "Ge": -1.65}, "charges_of_unlike_sites_e": {"Zr1": 0.91, "Zr2": 1.2}, "mean_basin_volumes_Å3": {"Zr": 17.1, "Ge": 23.1}}, "structure": {"cell": {"a": 7.212, "c": 3.747}, "sites": [["Zr", "2a", 0, 0, 0], ["Zr", "4h", 0.171, 0.671, 0.5], ["Ge", "4g", 0.3712, 0.8712, 0]], "relaxed_in": "r²SCAN", "starting_structure": "a calculated one from the Alexandria database"}, "ground_state": {"method": "r²SCAN", "program": "our DFT code", "energy_above_hull_meV_per_atom": 0, "magnetic_order": "none"}, "run_times": {"this_property": ["Our DFT code, r²SCAN single point with Bader charges (10 atoms, 448 k-points): 25 s on 4 vCPUs (AMD EPYC)."]}}